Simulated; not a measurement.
{"formula": "Y6P5", "space_group": "C2/m", "property": "relaxed structure and formation energy", "method": {"name": "r²SCAN", "program": "dft", "known_error": "On compounds other than oxides and halides in our tests, it missed measured formation enthalpies by 0.06 eV per atom and volumes by 1.6% on average. Its competing phases and elements may have used any of our builds. Put on one zero, their energies agreed within 0.13 meV per atom in nine of ten, but about one magnetic run in fifty ended in another state."}, "notes": ["A learned potential took the relaxation's first steps, and DFT finished it. No distortion of lower symmetry was looked for, except any that an order of spins or orbitals brings, so the crystal may be unstable against one.", "The hull is built from a list of measured and predicted phases of these elements, in the same method. Most of those were relaxed by a learned potential and then loosely by DFT, which in a few left the potential's cell as it was.", "In our tests the cohesive energies of 22 transition metals missed by 0.4 eV per atom on average, and a compound carries its elements' errors in proportion.", "The states at the Fermi level are averaged over about 0.1 eV.", "A label such as Y1 counts that element's sites, in the structure's order.", "The formation energy is relative to hcp Y (ferromagnetic in r²SCAN, unlike the real metal; the moments lower that metal by about 40 meV per Y atom) and black P (measured enthalpies usually start from red P or else from white P, which lies higher).", "Our list of phases has no other structure of this formula, so none was compared."], "values": {"formation_energy_eV_per_atom": -1.709, "energy_above_hull_meV_per_atom": 0, "cohesive_energy_eV_per_atom": 5.5, "band_gap_eV": 0.0, "states_at_fermi_level_per_eV_per_atom": 0.24, "unenhanced_sommerfeld_coefficient_mJ_per_K2_per_mol_of_atoms": 0.56, "density_g_per_cm3": 4.24, "volume_Å3_per_atom": 24.52, "magnetic_order": "none", "dimensions_of_bonding": 3, "is_polar": false, "nearest_neighbours_Å": {"Y–P": 2.76}, "neighbours": {"Y1": "5 P (1 at 2.76 and 4 at 2.82 Å) [YP₅ square pyramid]", "Y2": "5 P at 2.77 to 2.84 Å [YP₅ square pyramid]", "P1": "6 Y (2 at 2.76 and 4 at 2.83 Å)", "P2": "6 Y (2 at 2.77, 2 at 2.82 and 2 at 2.84 Å)", "P3": "6 Y (4 at 2.81 and 2 at 2.82 Å)"}, "shortest_distances_of_other_pairs_Å": {"Y–Y": 3.93}, "lowest_mixture_of_other_formulas": [{"formula": "YP", "space_group": "Fm-3m", "share_of_atoms": 0.909, "formation_energy_eV_per_atom": -1.872, "structure_is_from": "the Materials Project"}, {"formula": "Y", "share_of_atoms": 0.091}], "energy_above_that_mixture_meV_per_atom": -7}, "structure": {"cell": {"a": 6.915, "b": 11.961, "c": 6.917, "beta": 109.46}, "sites": [["Y", "4i", 0.2438, 0, 0.7553], ["Y", "8j", 0.245, 0.1705, 0.2472], ["P", "2a", 0, 0, 0], ["P", "4g", 0, 0.3342, 0], ["P", "4h", 0, 0.1667, 0.5]], "relaxed_in": "r²SCAN", "before_relaxation": {"source": "a calculated one from the Alexandria database", "space_group": "C2/m", "cell": {"a": 6.91, "b": 11.951, "c": 6.916, "beta": 109.45}, "sites": [["Y", "4i", 0.2439, 0, 0.7556], ["Y", "8j", 0.2449, 0.1705, 0.2474], ["P", "2a", 0, 0, 0], ["P", "4g", 0, 0.334, 0], ["P", "4h", 0, 0.1667, 0.5]]}}, "notes_on_the_results": {"notes": ["Through its 5 P, each Y shares edges with 8 Y, and corners with 9 Y (Y–P–Y 92 to 180°).", "The relaxed crystal is itself among the listed phases, one from Alexandria.", "No lower state came from starting with parallel spins."]}, "run_times": {"relaxation_and_ground_state": ["The learned potential PET-MAD, first guess at the structure, which DFT may not use (11 atoms): 9 s on 4 vCPUs (Intel Xeon).", "r²SCAN single point, 2 runs (11 atoms): 13 s (5×5×5 k-mesh, light settings) and 15 s (36 k-points, spin-polarised) on 4 vCPUs (AMD EPYC).", "r²SCAN single point, 3 runs (11 atoms): from 6 s (5×5×5 k-mesh, spin-polarised, light settings) to 10 s (7×7×7 k-mesh) on 16 vCPUs (AMD EPYC), summing to 25 s.", "r²SCAN relaxation (11 atoms, 135 k-points, 5 steps): 8 s on 16 vCPUs (AMD EPYC).", "r²SCAN single point with band energies (11 atoms, 192 k-points, bands at 222 k-points): 14 s on 16 vCPUs (AMD EPYC).", "Together these used 15 vCPU-minutes."]}}